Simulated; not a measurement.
{"formula": "HfCu6Ga6", "space_group": "Immm", "property": "relaxed structure and formation energy", "method": {"name": "r²SCAN", "program": "dft", "known_error": "On alloys and other crystals with few anions or none in our tests, it missed measured formation enthalpies by 0.05 eV per atom and volumes by 1.5% on average. Its competing phases and elements may have used any of our builds. Put on one zero, their energies agreed within 0.13 meV per atom in nine of ten, but about one magnetic run in fifty ended in another state."}, "notes": ["A learned potential took the relaxation's first steps, and DFT finished it. No distortion of lower symmetry was looked for, except any that an order of spins or orbitals brings, so the crystal may be unstable against one.", "The values with spin–orbit coupling rest on a further run, with no atom moved. All the others leave it out.", "The hull is built from a list of measured and predicted phases of these elements, in the same method. Most of those were relaxed by a learned potential and then loosely by DFT, which in a few left the potential's cell as it was.", "In our tests the cohesive energies of 22 transition metals missed by 0.4 eV per atom on average, and a compound carries its elements' errors in proportion.", "The states at the Fermi level are averaged over about 0.1 eV.", "A label such as Cu1 counts that element's sites, in the structure's order.", "The formation energy is relative to hcp Hf, fcc Cu and α-Ga.", "Our list of phases has no other structure of this formula, so none was compared."], "values": {"formation_energy_eV_per_atom": -0.234, "energy_above_hull_meV_per_atom": 0, "cohesive_energy_eV_per_atom": 3.83, "band_gap_eV": 0.0, "states_at_fermi_level_per_eV_per_atom": 0.21, "unenhanced_sommerfeld_coefficient_mJ_per_K2_per_mol_of_atoms": 0.5, "density_g_per_cm3": 9.04, "volume_Å3_per_atom": 13.82, "magnetic_order": "none", "formation_energy_with_spin_orbit_eV_per_atom": -0.233, "band_gap_with_spin_orbit_eV": 0.0, "states_at_fermi_level_with_spin_orbit_per_eV_per_atom": 0.21, "dimensions_of_bonding": 3, "is_polar": false, "nearest_neighbours_Å": {"Cu–Cu": 2.48, "Cu–Ga": 2.48, "Ga–Ga": 2.55, "Hf–Ga": 2.86}, "neighbours": {"Hf": "8 Ga (2 at 2.86, 2 at 2.91 and 4 at 2.94 Å) and 12 Cu (8 at 3.23 and 4 at 3.25 Å)", "Cu1": "4 Cu at 2.48 Å, 6 Ga (2 at 2.48, 2 at 2.52 and 2 at 2.69 Å) and 2 Hf at 3.25 Å [distorted icosahedron]", "Cu2": "4 Cu (2 at 2.48 and 2 at 2.55 Å), 6 Ga (2 at 2.52, 2 at 2.55 and 2 at 2.61 Å) and 2 Hf at 3.23 Å [icosahedron]", "Ga1": "7 Ga (1 at 2.55, 2 at 3.08 and 4 at 3.16 Å), 6 Cu (4 at 2.61 and 2 at 2.69 Å) and 1 Hf at 2.86 Å", "Ga2": "6 Cu (2 at 2.52 and 4 at 2.55 Å), 7 Ga (1 at 2.71, 2 at 2.93 and 4 at 3.16 Å) and 1 Hf at 2.91 Å", "Ga3": "6 Cu (2 at 2.48 and 4 at 2.52 Å), 5 Ga (1 at 2.91, 2 at 2.93 and 2 at 3.08 Å) and 2 Hf at 2.94 Å"}, "lowest_mixture_of_other_formulas": [{"formula": "Cu9Ga4", "space_group": "P-43m", "share_of_atoms": 0.522, "formation_energy_eV_per_atom": -0.118, "structure_is_from": "the Materials Project"}, {"formula": "HfGa3", "space_group": "I4/mmm", "share_of_atoms": 0.308, "formation_energy_eV_per_atom": -0.412, "structure_is_from": "the Materials Project"}, {"formula": "Cu10Ga7", "space_group": "C2/m", "share_of_atoms": 0.171, "formation_energy_eV_per_atom": -0.121, "structure_is_by_analogy": true}], "energy_above_that_mixture_meV_per_atom": -25}, "structure": {"cell": {"a": 5.101, "b": 8.271, "c": 8.518}, "sites": [["Hf", "2a", 0, 0, 0], ["Cu", "4h", 0, 0.2567, 0.5], ["Cu", "8k", 0.25, 0.25, 0.25], ["Ga", "4g", 0, 0.3456, 0], ["Ga", "4i", 0, 0, 0.3411], ["Ga", "4j", 0.5, 0, 0.1711]], "relaxed_in": "r²SCAN", "before_relaxation": {"source": "a calculated one from the Alexandria database", "space_group": "Immm", "cell": {"a": 5.162, "b": 8.386, "c": 8.618}, "sites": [["Hf", "2a", 0, 0, 0], ["Cu", "4h", 0, 0.2561, 0.5], ["Cu", "8k", 0.25, 0.25, 0.25], ["Ga", "4g", 0, 0.3459, 0], ["Ga", "4i", 0, 0, 0.3402], ["Ga", "4j", 0.5, 0, 0.1692]]}}, "notes_on_the_results": {"notes": ["The relaxed crystal is itself among the listed phases, one from Alexandria.", "No lower state came from starting with parallel or opposed spins."]}, "run_times": {"relaxation_and_ground_state": ["The learned potential PET-MAD, first guess at the structure, which DFT may not use (13 atoms): 10 s on 4 vCPUs (AMD EPYC).", "r²SCAN single point, 6 runs (13 atoms): from 8 s (180 k-points, light settings) to 33 s (180 k-points, spin-polarised, light settings) on 4 vCPUs (AMD EPYC), summing to 1.9 min.", "r²SCAN single point, 4 runs: from 12 s (13 atoms, 500 k-points) to 32 s (26 atoms, 96 k-points, spin-polarised, light settings) on 16 vCPUs (AMD EPYC), summing to 91 s.", "r²SCAN relaxation, 2 runs (13 atoms): 13 s (256 k-points, 5 steps) and 20 s (500 k-points, 4 steps) on 16 vCPUs (AMD EPYC).", "r²SCAN single point with band energies (13 atoms, 256 k-points, bands at 228 k-points): 16 s on 16 vCPUs (AMD EPYC).", "r²SCAN single point with density of states (13 atoms, 144 k-points, 1,152-point k-mesh for the density of states): 18 s on 16 vCPUs (AMD EPYC).", "r²SCAN+SOC single point with density of states (13 atoms, 144 k-points, 1,152-point k-mesh for the density of states): 49 s on 16 vCPUs (AMD EPYC).", "Together these used 64 vCPU-minutes."]}}